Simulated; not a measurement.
{"formula": "GaTe", "space_group": "C2/m", "property": "self-trapping of a carrier as a small polaron", "of": {"carrier": "electron"}, "method": {"name": "r²SCAN+rVV10 supercell at one k-point, searched from several distortions in PBEsol, with the carrier's self-interaction avoided by taking its energy from an orbital of the distorted, neutral cell and its forces from a run with a twentieth of it, and corrected for the cell's size", "program": "VASP 6.6.1, with our DFT code for the permittivities, and pydefect 0.10.1 for the correction", "known_error": "In 34 cases in oxides and halides, of which only three were free holes, it agreed with measurement on whether a carrier traps itself."}, "notes": ["A starting distortion around a single atom was calculated for Ga, and for no other element.", "Only a few of the crystal's bonds and sites were distorted, so a trap elsewhere isn't ruled out.", "The values leave out spin–orbit coupling.", "The remaining notes are on the crystal's structure and ground state.", "The gap in r²SCAN+rVV10 is typically 20 to 30% too narrow, by our tests."], "values": {"trapping_energy_eV": 0.0}, "structure": {"cell": {"a": 17.595, "b": 4.084, "c": 10.543, "beta": 105.3}, "sites": [["Ga", "4i", 0.0629, 0, 0.0824], ["Ga", "4i", 0.2604, 0, 0.6986], ["Ga", "4i", 0.3623, 0, 0.583], ["Te", "4i", 0.0409, 0, 0.3253], ["Te", "4i", 0.3395, 0, 0.3249], ["Te", "4i", 0.345, 0, 0.9482]], "relaxed_in": "r²SCAN+rVV10", "starting_structure": "a measured one from the Crystallography Open Database"}, "ground_state": {"method": "r²SCAN+rVV10", "program": "our DFT code", "energy_above_hull_meV_per_atom": 0, "magnetic_order": "none"}, "notes_on_the_results": {"notes": ["The supercell has 48 atoms, and its images lie 10.7 Å apart. In that cell, at one mean-value k-point, away from Γ, VASP relaxed four starting distortions with PBEsol, in which none bound the electron, and then the likeliest of them with r²SCAN+rVV10. In r²SCAN+rVV10, at that k-point, the undistorted cell's lowest empty orbital is 55% on Ga and 45% on Te, counting only what lies within spheres about the atoms, which would miss much of it if it is s-like.", "No self-trapped electron was found. Held on and around one Ga (one with 1 Ga and 3 Te neighbours), it costs 0.39 eV more than a free electron at the conduction-band bottom, and is on the verge of spreading out. So the trapping energy is given as 0. A large polaron, wider than the cell, isn't ruled out."]}, "run_times": {"this_property": ["Our DFT code, r²SCAN single point, 2 runs (12 atoms): 7 s (36 k-points) and 12 s (120 k-points) on 4 vCPUs (AMD EPYC).", "Our DFT code, r²SCAN single point with band energies (12 atoms, 36 k-points, bands at 63 k-points): 13 s on 16 vCPUs (AMD EPYC).", "Our DFT code, r²SCAN single point with band energies, 3 runs (12 atoms, 36 k-points): from 7 s (bands at 11 k-points) to 13 s (bands at 18 k-points) on 4 vCPUs (AMD EPYC), summing to 29 s.", "Our DFT code, r²SCAN DFPT Γ-point phonons, permittivity and Born charges with their ground state (12 atoms, 60 k-points, further k-points of its own for the field's response): 3.0 min on 16 vCPUs (AMD EPYC).", "pydefect, finite-size charge corrections: 5 s on 4 vCPUs (AMD EPYC)."]}}